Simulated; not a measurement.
{"formula": "CaBi2MnO6", "space_group": "R3", "property": "surface energy and band edges", "of": {"face": "(0 0 0 1)", "terminations": ["Bi, with 3 O at 0.77 Å beneath it as cut", "Ca, with 3 O at 0.96 Å beneath it as cut"]}, "method": {"name": "r²SCAN+U (U = 1.7 eV on Mn) on a slab", "program": "dft"}, "notes": ["The cut breaks 10.6 Bi–O (2.30 Å) and 10.6 Ca–O (2.36 Å) bonds per nm², for the two new faces together.", "The slab's two sides differ, so its energy and stress are their means, and any pair of numbers is in the order of the terminations.", "With a U, the d or f electrons at a face may have several states, and no other was sought.", "The slab is bare and stoichiometric. A learned potential (PET-OMat) chose its cut.", "The values leave out spin–orbit coupling.", "The remaining notes are on the crystal's structure and ground state.", "In our tests on oxides, the gap in r²SCAN with a U missed measured ones by 0.5 eV on average, and was about as often too wide as too narrow.", "With spin–orbit coupling a gap in r²SCAN+U is usually too narrow, so it needn't be nearer the real one than the gap without.", "r²SCAN+U can choose the wrong magnetic order, or give one to a crystal that really has none."], "caution": "Some of these results are doubtful; see the notes after them.", "structure": {"cell": {"a": 5.716, "c": 14.227}, "sites": [["Ca", "3a", 0, 0, 0], ["Bi", "3a", 0, 0, 0.2208], ["Bi", "3a", 0, 0, 0.7238], ["Mn", "3a", 0, 0, 0.5131], ["O", "9b", 0.0482, 0.77, 0.5992], ["O", "9b", 0.0914, 0.3421, 0.1113]], "relaxed_in": "r²SCAN+U (U = 1.7 eV on Mn)", "starting_structure": "a calculated one from the Alexandria database", "slab": {"atoms": 100, "thickness_A": 23.7, "surface_cell": {"a": 5.72, "b": 9.9, "gamma": 90.0}}}, "values": {"mean_surface_energy_J_per_m2": null, "ionisation_energy_eV": null, "electron_affinity_eV": null}, "ground_state": {"method": "r²SCAN+U", "program": "dft", "energy_above_hull_meV_per_atom": 68, "magnetic_order": "antiferromagnetic"}, "notes_on_the_results": {"notes": ["As cut, the slab has an electric field inside, from a polar cut or from charge that passes between its sides, and it wasn't relaxed. Another termination of this face needn't have one. Such a field tilts a slab's levels, and makes its energy depend on its thickness. So its figures are unreliable, and none is given as a value."], "on_the_method": {"known_error": "None applies, since it gives no value."}}, "run_times": {"this_property": ["The learned potential PET-OMat, first guess at the structure, which DFT may not use (20 atoms): 10 s on 4 vCPUs (Intel Xeon).", "The learned potential PET-OMat, screening and relaxations of candidate slabs, 9 runs: from 8 s (at most 96 atoms) to 12 min (at most 200 atoms, 8 faces) on 16 vCPUs, summing to 28 min.", "r²SCAN+U single point, 33 runs (spin-polarised): from 9 s (20 atoms, 40 k-points) to 16 min (120 atoms, 35 k-points, cell with vacuum) on 16 vCPUs, summing to 2.0 h.", "r²SCAN+U single point, 6 runs (spin-polarised, cell with vacuum): from 16 min (320 atoms, 4 k-points) to 45 min (320 atoms, 15 k-points) on 32 vCPUs (Intel Xeon), summing to 2.8 h.", "r²SCAN+U relaxation in a fixed cell, 4 runs (spin-polarised, cell with vacuum): from 2.2 min (60 atoms, 4 k-points, 7 steps) to 10 min (160 atoms, 6 k-points, 10 steps) on 16 vCPUs (AMD EPYC), summing to 18 min.", "r²SCAN+U relaxation in a fixed cell (160 atoms, 16 k-points, spin-polarised, cell with vacuum, 6 steps): 27 min on 32 vCPUs (Intel Xeon).", "r²SCAN+U single point with band energies (160 atoms, 30 k-points, bands at 14 k-points, spin-polarised, cell with vacuum): 51 min on 32 vCPUs (Intel Xeon).", "r²SCAN+U single point with band energies (20 atoms, 24 k-points, bands at 1 k-point, spin-polarised): 32 s on 4 vCPUs (Intel Xeon).", "r²SCAN+U single point with band energies (100 atoms, 12 k-points, bands at 17 k-points, spin-polarised, cell with vacuum): 5.9 min on 16 vCPUs (AMD EPYC).", "HSE06 single point with band energies (20 atoms, 24 k-points, bands at 2 k-points, spin-polarised): 82 s on 16 vCPUs (AMD EPYC).", "HSE06 single point (100 atoms, 4 k-points, spin-polarised, cell with vacuum): 20 min on 16 vCPUs (Intel Xeon).", "Together these used 182 vCPU-hours.", "These runs were for 10 cuts of its faces together."]}}